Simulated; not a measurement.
{"formula": "CaSi2", "space_group": "P4_332", "property": "optical response and colour of a metal", "method": {"name": "r²SCAN", "program": "dft", "known_error": "In our tests on 21 metals, its reflectance near 633 nm missed the measured one by 4 percentage points in the median, but by 19 to 28 in copper, TiN and AuAl₂, and in an earlier test by 38 in VN."}, "notes": ["The spectrum is that of independent particles, without local fields or spin–orbit coupling. The free electrons' damping isn't calculated, but taken as 0.1 eV. The transitions between bands are smeared by 0.1 eV, and their lifetimes, which would smooth peaks and dips, are left out.", "A reflectance is a flat surface's at normal incidence, and the colour is that of its mirror reflection in daylight. They and ε are means over polarisations. The film is free-standing and has that mean ε, and the sunlight is AM1.5G. The sphere is far smaller than the wavelength, and a value for a range is a mean over photon energy. The dip is the lowest clear local minimum from 390 to 750 nm, and its place is only rough.", "The lowest plasmon is taken as the first energy at which ε₁ rises through zero with an ε₂ under 2, or under 5 if that zero is sharp. The strongest peak of energy loss can lie far higher. Over 8 eV ε₁ often grazes zero, so the plasmon can be many eV wide, and another zero could have counted. Its energy hasn't been tested against measurement."], "values": {"unscreened_plasma_energy_of_free_electrons_eV": 1.77, "lowest_plasmon_eV": 14.45, "interband_onset_eV": null, "reflectance_percent": {"450 nm": 49, "550 nm": 51, "633 nm": 51, "650 nm": 51}, "permittivity_at_633_nm": {"ε1": 17, "ε2": 23}, "dip_in_reflectance": {"wavelength_nm": 470, "reflectance_percent": 47}, "interband_ε2": {"0.5 eV": 7.5, "0.75 eV": 7.4, "1 eV": 2.4, "1.25 eV": 6.5, "1.5 eV": 13, "2 eV": 23, "3 eV": 26, "5 eV": 9.8}, "colour_CIELAB": {"L*": 77, "a*": 0, "b*": 2, "C*": 2}, "sunlight_absorbed_by_an_opaque_piece_percent": 53, "daylight_through_a_10_nm_film_percent": 19, "absorption_of_a_small_sphere_in_water_um2_per_um3": {"400 to 700 nm": 8.6, "700 to 1350 nm": 1.7}, "mean_interband_ε2_from_800_to_2500_nm": 6.8}, "structure": {"cell": {"a": 6.358}, "sites": [["Ca", "4a", 0.125, 0.125, 0.125], ["Si", "8c", 0.4277, 0.4277, 0.4277]], "relaxed_in": "r²SCAN", "starting_structure": "a calculated one from the Alexandria database"}, "ground_state": {"method": "r²SCAN", "program": "dft", "energy_above_hull_meV_per_atom": 51, "magnetic_order": "none"}, "notes_on_the_results": {"notes": ["The mean ε₁ first rises through zero at 0.40 eV, but with an ε₂ of 9.9 that is too damped to count as a plasmon. The lowest zero that is sharp, or has little loss, is the plasmon at 14.45 eV.", "Up to 8 eV, the mean ε₂ of the transitions between bands has local peaks of 23 at 2.1 eV and 27 at 3.0 eV. It is already over 1 at 0.3 eV, the lowest energy that is looked at, so no onset is given. A clear window, in which it stays under 1 just above the plasmon, is looked for only where the plasmon lies under 5 eV.", "The absorption of a small sphere of it in water has no strong, clear peak between 0.5 and 5 eV, but rises to 54 μm² per μm³ by 5 eV. The sphere's plasmon needs ε₁ near −3.5 and a small ε₂.", "The remaining notes are on the crystal's structure and ground state.", "The crystal lies 51 meV per atom above another structure of this formula, one from the Materials Project in space group R-3m."]}, "run_times": {"this_property": ["r²SCAN single point with independent-particle optics (12 atoms, 256 k-points, 130 bands, k·p interpolation between the k-points): 51 s on 4 vCPUs (Intel Xeon)."]}}